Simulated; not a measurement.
{"formula": "RbKPdH2", "space_group": "I4mm", "property": "band gap", "method": {"name": "HSE06, without phonons or spin–orbit coupling, but for the values that name the coupling", "program": "dft", "known_error": "In our tests on nine compounds of Pd, Pt or Ir without moments, none an oxide, fluoride or chloride, HSE06 missed the measured gap by 0.3 eV on average, either way."}, "notes": ["HSE06's band edges were sought on its k-mesh, at points where the ground state's bands lie at or near their edges, and where its own levels pointed to a narrower gap. So a place that symmetry doesn't fix is usually taken from those bands, and is only rough.", "Coordinates of k are in the reciprocal axes of the conventional cell."], "values": {"band_gap_eV": 1.64, "gap_type": "indirect", "valence_top_at": "zone-boundary point k = (0.5, 0.5, 0.5)", "conduction_bottom_at": "near k = (0.5, 0, 0)", "least_direct_gap_eV": 2.03, "least_direct_gap_at": "near k = (0.5, 0, 0)", "band_gap_with_spin_orbit_eV": 1.62}, "structure": {"cell": {"a": 4.209, "c": 12.553}, "sites": [["Rb", "2a", 0, 0, 0], ["K", "2a", 0, 0, 0.2697], ["Pd", "2a", 0, 0, 0.6383], ["H", "2a", 0, 0, 0.5023], ["H", "2a", 0, 0, 0.7718]], "relaxed_in": "r²SCAN", "starting_structure": "a calculated one from the Open Quantum Materials Database"}, "ground_state": {"method": "r²SCAN", "program": "dft", "energy_above_hull_meV_per_atom": 6, "band_gap_eV": 1.27, "magnetic_order": "none"}, "notes_on_the_results": {"notes": ["The gap with spin–orbit coupling is HSE06's, less the 0.02 eV that the coupling takes from the gap in r²SCAN on this structure."]}, "run_times": {"this_property": ["HSE06 single point with band energies (5 atoms, 147 k-points, bands at 4 k-points): 15 s on 16 vCPUs (AMD EPYC).", "r²SCAN+SOC single point with band energies (5 atoms, 100 k-points, with a search for the band edges over many further k-points): 10 s on 16 vCPUs (AMD EPYC).", "Together these used 6.7 vCPU-minutes.", "Of these, the runs added for a study of the band edges with spin–orbit coupling (methods run: r²SCAN+SOC) used 2.7 vCPU-minutes.", "A calculation may also rest on runs that weren't added for it."]}}